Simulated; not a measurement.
{"formula": "FrAl5S8", "space_group": "C2/m", "property": "spin–orbit splittings at the band edges", "method": {"name": "r²SCAN with spin–orbit coupling", "program": "dft", "known_error": "In our tests on 11 semiconductors with no atom heavier than tellurium, r²SCAN's split-off energies were typically 5% under the measured ones (in Carrier and Wei, arXiv:cond-mat/0403409), while its gaps are usually too narrow, and its spin splittings have had only one test against measurement (Sakano et al., arXiv:1205.3005)."}, "notes": ["The bands, and so the gap, were made self-consistent with spin–orbit coupling, with no atom moved.", "The crystal has an inversion, which with time reversal keeps every level twofold, so no band's spins are split.", "Coordinates of k are in the reciprocal axes of the conventional cell.", "The remaining notes are on the crystal's structure and ground state.", "Nearly all the compounds of Fr from which the hull is built are copies of like elements' compounds, so a missing competing phase is likelier than usual.", "The gap in r²SCAN is typically 20 to 30% too narrow, by our tests."], "values": {"r²SCAN_gap_without_the_coupling_eV": 2.45, "r²SCAN_gap_with_the_coupling_eV": 2.4, "valence_top_at": "Γ", "conduction_bottom_at": "near k = (0.99, 0.37, −0.5)", "valence_spin_splitting_meV": 0, "valence_spin_splitting_coefficient_α_eV_Å": 0, "conduction_spin_splitting_meV": 0, "conduction_spin_splitting_coefficient_α_eV_Å": 0}, "structure": {"cell": {"a": 17.947, "b": 3.57, "c": 8.874, "beta": 104.49}, "sites": [["Fr", "2a", 0, 0, 0], ["Al", "2d", 0, 0.5, 0.5], ["Al", "4i", 0.1557, 0, 0.4654], ["Al", "4i", 0.2061, 0, 0.8439], ["S", "4i", 0.0789, 0, 0.648], ["S", "4i", 0.2601, 0, 0.345], ["S", "4i", 0.3296, 0, 0.0159], ["S", "4i", 0.4143, 0, 0.6672]], "relaxed_in": "r²SCAN", "starting_structure": "a guess, made by putting other elements into another crystal's structure, with its cell estimated from like compounds, by learned potentials and a fit to DFT's volumes"}, "ground_state": {"method": "r²SCAN", "program": "dft", "energy_above_hull_meV_per_atom": 49, "magnetic_order": "none"}, "notes_on_the_results": {"notes": ["Without the coupling, neither edge is a threefold level that lies clear of the other bands, so no split-off energy is given."]}, "run_times": {"this_property": ["r²SCAN+SOC single point with band energies (14 atoms, 60 k-points, with a search for the band edges over many further k-points): 5.7 min on 16 vCPUs (Intel Xeon)."]}}